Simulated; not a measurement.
{"formula": "LaY3Ag4", "space_group": "P4/mmm", "property": "optical response and colour of a metal", "method": {"name": "r²SCAN", "program": "dft", "known_error": "In our tests on 21 metals, its reflectance near 633 nm missed the measured one by 4 percentage points in the median, but by 19 to 28 in copper, TiN and AuAl₂, and in an earlier test by 38 in VN."}, "notes": ["The spectrum is that of independent particles, without local fields or spin–orbit coupling. The free electrons' damping isn't calculated, but taken as 0.1 eV. The transitions between bands are smeared by 0.1 eV, and their lifetimes, which would smooth peaks and dips, are left out.", "A reflectance is a flat surface's at normal incidence, and the colour is that of its mirror reflection in daylight. They and ε are means over polarisations. The film is free-standing and has that mean ε, and the sunlight is AM1.5G. The sphere is far smaller than the wavelength, and a value for a range is a mean over photon energy. The dip is the lowest clear local minimum from 390 to 750 nm, and its place is only rough.", "r²SCAN puts the filled d bands of Ag too high, so any transitions from them begin too low, in a true metal by some tenths of an eV. r²SCAN misplaces the f levels of La, so the transitions from or to them are unreliable.", "The lowest plasmon is taken as the first energy at which ε₁ rises through zero with an ε₂ under 2, or under 5 if that zero is sharp. The strongest peak of energy loss can lie far higher. Over 8 eV ε₁ often grazes zero, so the plasmon can be many eV wide, and another zero could have counted. Its energy hasn't been tested against measurement."], "caution": "The crystal's structure or ground state is in some doubt; see the notes after the results.", "structure": {"cell": {"a": 5.198, "c": 7.351}, "sites": [["La", "1a", 0, 0, 0], ["Y", "1b", 0, 0, 0.5], ["Y", "1c", 0.5, 0.5, 0], ["Y", "1d", 0.5, 0.5, 0.5], ["Ag", "4i", 0, 0.5, 0.2646]], "relaxed_in": "r²SCAN", "starting_structure": "a calculated one from the Alexandria database"}, "values": {"unscreened_plasma_energy_of_free_electrons_eV": 4.44, "least_unscreened_plasma_energy_over_polarisations_eV": 4.39, "polarisation_of_plasmon_and_onset": "none, as they are those of the mean ε", "lowest_plasmon_eV": 11.3, "interband_onset_eV": null, "reflectance_percent": {"450 nm": 37, "550 nm": 42, "633 nm": 52, "650 nm": 54}, "permittivity_at_633_nm": {"ε1": -4.1, "ε2": 8.3}, "dip_in_reflectance": {"wavelength_nm": 500, "reflectance_percent": 36}, "interband_ε2": {"0.5 eV": 55, "0.75 eV": 46, "1 eV": 29, "1.25 eV": 15, "1.5 eV": 9.8, "2 eV": 7.8, "3 eV": 8.1, "5 eV": 5.9}, "plasmonic_quality_−ε1/ε2_at_633_nm": 0.5, "colour_CIELAB": {"L*": 72, "a*": 8, "b*": 6, "C*": 10}, "sunlight_absorbed_by_an_opaque_piece_percent": 40, "daylight_through_a_10_nm_film_percent": 49, "width_of_hyperbolic_range_eV": 0.0, "absorption_of_a_small_sphere_in_water_um2_per_um3": {"400 to 700 nm": 29, "700 to 1350 nm": 7.6}, "mean_interband_ε2_from_800_to_2500_nm": 29}, "ground_state": {"method": "r²SCAN", "program": "dft", "energy_above_hull_meV_per_atom": 14, "magnetic_order": "none"}, "notes_on_the_results": {"notes": ["The free electrons' plasma energy is 4.44 eV (4.5 across c and 4.4 along c). The mean ε₁ first rises through zero at 2.42 eV, but with an ε₂ of 7.2 that is too damped to count as a plasmon. The lowest zero that is sharp, or has little loss, is the plasmon at 11.30 eV.", "Up to 8 eV, the mean ε₂ of the transitions between bands has local peaks of 9.6 at 2.9 eV and 7.1 at 5.9 eV. It is already over 1 at 0.3 eV, the lowest energy that is looked at, so no onset is given. A clear window, in which it stays under 1 just above the plasmon, is looked for only where the plasmon lies under 5 eV.", "Between 0.5 and 5 eV, a small sphere of it in water absorbs with its most prominent peak at 4.44 eV, where its cross-section for each volume is 62 μm² per μm³ and ε is 0.04 + 5.0i. The sphere's plasmon needs ε₁ near −3.5 and a small ε₂.", "From 3.20 eV to 3.44 eV, ε₁ is negative for one polarisation and positive for another, and that is the widest of several such stretches. But to count as hyperbolic it has to be larger in size than ε₂ in both, and no such range is 0.05 eV wide. Within that stretch it comes nearest at 3.36 eV, where ε is 0.04 + 6.9i across c and −0.48 + 7.0i along c.", "The remaining notes are on the crystal's structure and ground state.", "Another structure of this formula, one built by analogy with a form of Y₃ScAg₄, in space group P4/mmm too but with its atoms arranged differently, lies 10 meV per atom below the crystal."]}, "run_times": {"this_property": ["r²SCAN single point with independent-particle optics (8 atoms, 294 k-points, 147-point k-mesh for the optics, 144 bands, k·p interpolation between the k-points): 69 s on 4 vCPUs (Intel Xeon)."]}}